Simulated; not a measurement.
{"formula": "Pd2AgAl8", "space_group": "C2/m", "property": "relaxed structure and formation energy", "method": {"name": "r²SCAN", "program": "dft", "known_error": "On alloys and other crystals with few anions or none in our tests, it missed measured formation enthalpies by 0.05 eV per atom and volumes by 1.5% on average. Its competing phases and elements may have used any of our builds. Put on one zero, their energies agreed within 0.13 meV per atom in nine of ten, but about one magnetic run in fifty ended in another state."}, "notes": ["A learned potential took the relaxation's first steps, and DFT finished it. No distortion of lower symmetry was looked for, except any that an order of spins or orbitals brings, so the crystal may be unstable against one.", "The hull is built from a list of measured and predicted phases of these elements, in the same method. Most of those were relaxed by a learned potential and then loosely by DFT, which in a few left the potential's cell as it was.", "In our tests the cohesive energies of 22 transition metals missed by 0.4 eV per atom on average, and a compound carries its elements' errors in proportion.", "The states at the Fermi level are averaged over about 0.1 eV.", "A label such as Al1 counts that element's sites, in the structure's order.", "The formation energy is relative to fcc Pd (ferromagnetic in r²SCAN, unlike the real metal; the moments lower that metal by about 10 meV per Pd atom), fcc Ag and fcc Al.", "Our list of phases has no other structure of this formula, so none was compared."], "values": {"formation_energy_eV_per_atom": -0.32, "energy_above_hull_meV_per_atom": 54, "cohesive_energy_eV_per_atom": 3.94, "band_gap_eV": 0.0, "states_at_fermi_level_per_eV_per_atom": 0.2, "unenhanced_sommerfeld_coefficient_mJ_per_K2_per_mol_of_atoms": 0.47, "density_g_per_cm3": 5.06, "volume_Å3_per_atom": 15.99, "magnetic_order": "none", "dimensions_of_bonding": 3, "is_polar": false, "nearest_neighbours_Å": {"Al–Al": 2.46, "Pd–Al": 2.58, "Ag–Al": 2.63}, "neighbours": {"Pd": "10 Al at 2.58 to 2.78 Å", "Ag": "12 Al at 2.63 to 3.07 Å [icosahedron]", "Al1": "2 Pd at 2.71 Å, 2 Ag at 2.81 Å and 9 Al at 2.88 to 3.31 Å", "Al2": "6 Al (2 at 2.46 to 2.47 and 4 at 2.97 to 3.03 Å), 2 Pd at 2.58 Å and 2 Ag at 2.63 and 3.07 Å", "Al3": "9 Al (2 at 2.56 to 2.61 and 7 at 2.96 to 3.31 Å), 3 Pd (1 at 2.59, 1 at 2.71 and 1 at 2.78 Å) and 1 Ag at 2.88 Å"}, "lowest_mixture_of_other_formulas": [{"formula": "Pd8Al21", "space_group": "I4_1/a", "share_of_atoms": 0.659, "formation_energy_eV_per_atom": -0.556, "structure_is_from": "the Materials Project"}, {"formula": "AgAl", "space_group": "Pmmn", "share_of_atoms": 0.182, "formation_energy_eV_per_atom": -0.043, "structure_is_from": "Alexandria"}, {"formula": "Al", "share_of_atoms": 0.159}], "energy_above_that_mixture_meV_per_atom": 54}, "structure": {"cell": {"a": 7.009, "b": 14.138, "c": 4.82, "beta": 132.55}, "sites": [["Pd", "4g", 0, 0.3401, 0], ["Ag", "2a", 0, 0, 0], ["Al", "4h", 0, 0.102, 0.5], ["Al", "4i", 0.4499, 0, 0.7004], ["Al", "8j", 0.2475, 0.3181, 0.7516]], "relaxed_in": "r²SCAN", "before_relaxation": {"source": "a calculated one from the Alexandria database", "space_group": "C2/m", "cell": {"a": 7.051, "b": 14.392, "c": 4.81, "beta": 132.31}, "sites": [["Pd", "4g", 0, 0.34, 0], ["Ag", "2a", 0, 0, 0], ["Al", "4h", 0, 0.1015, 0.5], ["Al", "4i", 0.4505, 0, 0.7005], ["Al", "8j", 0.2481, 0.3173, 0.7525]]}}, "notes_on_the_results": {"notes": ["No moments survive from a start with parallel spins."]}, "run_times": {"relaxation_and_ground_state": ["The learned potential PET-MAD, first guess at the structure, which DFT may not use (11 atoms): 12 s on 4 vCPUs (AMD EPYC).", "r²SCAN single point, 2 runs (11 atoms): 8 s (180 k-points, light settings) and 10 s (60 k-points, spin-polarised) on 4 vCPUs (AMD EPYC).", "r²SCAN single point, 2 runs (11 atoms): 9 s (480 k-points) and 9 s (180 k-points, spin-polarised, light settings) on 16 vCPUs (AMD EPYC).", "r²SCAN relaxation, 2 runs (11 atoms, 6 steps): 11 s (216 k-points) and 18 s (480 k-points) on 16 vCPUs (AMD EPYC).", "r²SCAN single point with band energies (11 atoms, 240 k-points, bands at 370 k-points): 13 s on 16 vCPUs (AMD EPYC).", "Together these used 18 vCPU-minutes."]}}